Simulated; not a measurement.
{"fragment": "Ti(CH2)Cl3", "formula": "TiCH2Cl3", "face": "Ti₅Si₃(0001)", "about": "Part of a network of reactions for the thermal atomic layer deposition of Ti5Si3 on itself. The slab was cut from the crystal at rev-vdW-DF2's lattice (a = 7.444, c = 5.105 Å), and is 7.7 Å thick, with its lowest 53% of atoms held and Si and Ti outermost. In rev-vdW-DF2 it had the lowest surface energy of 13 endings of 3 low-index faces that aren't polar, each in its smallest cell, at chemical potentials midway between those of the film's equilibria with its two neighbouring solids. It's a magnet in rev-vdW-DF2, with up to 0.3 μB on an atom, and the learned potentials that proposed its structures take no spin. In rev-vdW-DF2's tests of this slab with Cl, CO and an adatom, a finer k-mesh than the energies' moved an energy of adsorption by up to 0.005 eV (0.2%), and more held layers by 0.08 eV (3.8%), where the percentages are of those energies' mean size. The moments lie in the slab's held underside, and the calculated crystal has none. They vary by a few μB a cell with the method and the k-mesh, at little cost in energy. r²SCAN+rVV10 would make the clean slab a stronger magnet, and 10 meV an atom lower than without spin, but that state isn't used.", "method": "Plane-wave PAW DFT. rev-vdW-DF2 made the structures and vibrations, from starts that learned potentials proposed, and r²SCAN+rVV10, optB88-vdW and RPBE are single points on those structures. optB88-vdW is close kin to rev-vdW-DF2, so their agreement shows little, and RPBE has no dispersion, so it binds large fragments too weakly. A star marks what is adsorbed. Each fragment is alone in its cell on a clean face, where a film that grows is crowded and rough. Energies are electronic, with no zero-point energy unless they say so. The slab is Ti54Si36, with its lowest 48 atoms held, in a cell of 1.44 nm² by 25 Å, with a dipole correction. Its k-mesh is 2×2 shifted for structures and 3×3 shifted for energies, which are extrapolated from a Gaussian smearing of 0.2 eV. Each energy had a search for lower electronic states. rev-vdW-DF2's also tested for a magnet, and the other methods have spin only where it found one. Free molecules and solids were relaxed in rev-vdW-DF2 too, in cells and meshes of their own, and each method has one cutoff for them and the slab. Atoms count as bonded within 1.22 times the sum of their covalent radii plus 0.1 Å, and hollows of different stacking aren't told apart. Wavenumbers are with the slab held still, so by the reduced mass the stretch of a bond to one of its atoms is too low, by up to about half where that atom is much the lighter.", "search": "The learned potential PET-MAD relaxed 112 starts, which were made by docking it at random sites. It then tried 96 changes to the lowest. Another learned potential relaxed 144 more starts. DFT relaxed 3 of the proposed structures.", "known_errors": ["Against 9 binding energies of H, O and small molecules on Ru, Rh and Ir, derived from measurements, the mean absolute error was 0.33 eV (29% of the mean size) in rev-vdW-DF2, 0.49 (43%) in r²SCAN+rVV10, 0.33 (29%) in optB88-vdW and 0.29 (25%) in RPBE. In rev-vdW-DF2, all of them were too strong. RPBE's error is mostly that of NH₃ and two alkanes, which it binds too weakly or not at all. In rev-vdW-DF2, 7 differences between them of over 0.2 eV (0.61 on average) were 25% off, and 100% had the right sign. So rev-vdW-DF2 missed our pass mark (0.2 eV and 25%, with differences under 50% off and 85% right in sign). Trends between faces are barely tested. No measured case had a halogen, a precursor or a large ligand, or was on Mo or a compound.", "In all 26 whole reactions that were checked against tabulated enthalpies (of metal halides, carbonyls and RuO₄), all four methods put the way from the gaseous precursor to the film too far uphill, by a mean 1.6 to 1.9 eV a molecule (47% to 57% of the mean size). Their spread doesn't show this error, and how it's shared among the steps is unknown.", "A random 75 early fragments were searched again, about three times as hard and from another seed. In rev-vdW-DF2 that found a state over 0.1 eV lower (3% of a mean formation energy) in 6 of them, by at most 0.8 eV. The larger ones among them had had about 50 to 65 starts on PET-MAD, where later ones have 112."], "first_starts_that_became_something_else_on_PET-MAD": {"Ti(CH2)Cl2* + Cl*": 57, "TiCl3* + CH2*": 10, "TiCl2* + CH2* + Cl*": 2, "Ti(CH)Cl3* + H*": 1}, "formation_energy_eV": {"reaction": "Ti(solid) + CH4(g) + 3 HCl(g) → Ti(CH2)Cl3* + 2.5 H2(g)", "rev-vdW-DF2": -5.72, "r²SCAN+rVV10": -6.01, "optB88-vdW": -5.9, "RPBE": -3.8, "range": "2.21 eV, 41% of their mean size (0.29 eV without RPBE)", "signs": "agree"}, "in_rev-vdW-DF2": {"bonded": "Ti to 1 Si and 2 Ti; C to 3 Ti; H to 2 Ti; Cl to 1 Ti (×3)", "bonds_to_the_slab_Å": {"Ti1–Si(s)": [2.45], "Ti1–Ti(s)": [2.8, 2.83], "C2–Ti(s)": [2.2, 2.23, 2.29], "H4–Ti(s)": [1.99, 2.05], "Cl5–Ti(s)": [2.45], "Cl6–Ti(s)": [2.54], "Cl7–Ti(s)": [2.56]}, "own_bonds_Å": {"Ti1–C2": 2.19, "C2–H3": 1.11, "C2–H4": 1.17, "Ti1–Cl5": 2.5, "Ti1–Cl6": 2.35, "Ti1–Cl7": 2.35}, "bader_charge_e": -1.56, "bader_charges_e": {"Ti1": 1.5, "C2": -1.08, "H3": 0.04, "H4": -0.07, "Cl5": -0.67, "Cl6": -0.64, "Cl7": -0.64}, "work_function_eV": {"clean": 4.54, "with_it": 4.63}, "d_band_centre_of_the_bonded_atoms_when_clean_eV": 0.95, "moment_of_the_cell_μB": {"clean": 2.07, "with_it": 2.09}, "largest_move_of_a_slab_atom_Å": 0.46, "wavenumbers_cm-1": "72 82 103 113 131 154 162 177 217 252 299 355 362 424 446 501 543 946 1308 2118 2862", "poses_and_their_eV_above_it_on_the_structures_mesh": [["Ti to 1 Si and 2 Ti; C to 3 Ti; H to 2 Ti; Cl to 1 Ti (×3)", 0.0], ["Ti to 1 Si and 2 Ti; C to 3 Ti; H to 1 Ti; Cl to 1 Ti (×2)", 0.1]], "structure_Å": "Ti1 0.00 0.00 1.97; C2 0.04 -2.06 1.22; H3 0.37 -2.39 2.24; H4 -0.98 -2.63 1.17; Cl5 0.01 2.44 2.51; Cl6 -2.25 -0.47 2.47; Cl7 2.25 -0.48 2.43; Ti(s) -1.72 -1.14 0.08; Ti(s) 1.68 -1.19 0.03; Si(s) 0.01 0.71 -0.37; Ti(s) 0.04 -3.78 -0.19; Ti(s) 0.01 3.24 0.20"}, "doubts": ["Some of these results are doubtful; see the notes after them."], "notes_on_the_results": {"doubts": ["It has no spin in r²SCAN+rVV10, which would make the slab a stronger magnet. Its energy includes rev-vdW-DF2's change with spin less the clean slab's, of -0.02 eV.", "It had the program's warning on its electronic state: unconfirmed state."]}, "run_times": ["a search for a fragment's poses with the learned potential PET-MAD (97 atoms): 830 s on 16 vCPUs (Intel Xeon).", "relaxations with a learned potential, and not DFT (97 atoms): 32 s on one shared H100.", "rev-vdW-DF2 relaxation of a slab, 4 runs (90 to 97 atoms): 360 to 1,199 s each on 16 vCPUs (AMD EPYC, Intel Xeon).", "rev-vdW-DF2 single point on a slab, with a search for lower electronic states, 6 runs (90 to 97 atoms): 38 to 9,352 s each on 16 vCPUs (AMD EPYC, Intel Xeon).", "r²SCAN+rVV10 single point on a slab, with a search for lower electronic states, 2 runs (90 to 97 atoms): 289 to 334 s each on 16 vCPUs (AMD EPYC, Intel Xeon).", "optB88-vdW single point on a slab, with a search for lower electronic states, 2 runs (90 to 97 atoms): 889 to 1,337 s each on 16 vCPUs (AMD EPYC).", "RPBE single point on a slab, with a search for lower electronic states, 2 runs (90 to 97 atoms): 1,175 to 1,494 s each on 16 vCPUs (AMD EPYC, Intel Xeon).", "rev-vdW-DF2 force constants of an adsorbate by finite differences in the DFT code, 2 runs (97 atoms): 1,420 to 1,466 s each on 16 vCPUs (AMD EPYC, Intel Xeon)."]}